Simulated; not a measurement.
{"material": "amorphous SiO₂/largely crystalline HfO₂ with an oxide layer of 75% Sr and 25% Ga", "family": "dipole layers between amorphous silica and largely crystalline hafnia", "design": {"dopant": "Sr", "codopant": "Ga", "share": 25}, "added_cations_1e14_per_cm2": {"Ga": 1.81, "Sr": 5.44}, "method": "Learned potentials made this structure. NEP89 quenched the two films, and PET-MAD relaxed them, and then, with every mass set to 25 u, melted the middle of the stack at 5000 K, held it at 3200 K for 4.5 ps, cooled it to 1400 K in 9 ps and then to 100 K, and relaxed it. r²SCAN at 500 eV (PAW, Γ point, dipole correction) then relaxed it for up to 12 steps, towards 0.12 eV/Å. Atoms tagged 0 stayed where the potentials put them, and those tagged 2 moved as one body. The undoped stacks' and crystalline oxides' values were calculated beforehand in the DFT code, with the same PAW files. A threshold shift is the vacuum step of a blank, which is the same stack with a layer of HfO₂, less this stack's.", "check_against_measurements": "This method missed its check: for six elements, differences between mean shifts were 0.32 V off, where 0.25 was allowed and predicting no change gives 0.44. That supports a large change's direction, and not its size. The other quantities are unchecked. No measured shift was compared for Ga. Measured with Sr alone, in other stacks: the most negative of five caps of unknown dose (Kirsch et al., Applied Physics Letters, 2008), whose shifts were 0.25 to 0.6 V in size (Sivasubramani et al., VLSI Symposium 2007).", "limits": "There is no silicon channel, gate metal or fixed charge, and the layer was put at the interface by hand. The potentials have no explicit long-range electrostatics. PET-MAD's energies favour large dipoles more than r²SCAN's do, so it probably exaggerates differences between layers. The slab's free faces can set its gap. The melt's height is fixed by an assumed volume for each oxide, which the added thickness mostly repeats.", "note": "This is one small glass. Its step scatters from glass to glass by 0.6 to 1.2 V, depending on the layer, so only the mean of many is a prediction. A state's shares are as the DFT code divides it among the atoms, and another division would give other shares.", "zero_of_the_shifts": "The blank only adds HfO₂ to HfO₂, which should shift nothing, yet its vacuum step lies 0.26 ± 0.05 V from that of the stack with no layer, for an unknown cause. So the zero of these shifts is unsure by about that much, and those from the blank were mostly more negative than the measured ones.", "threshold_shift_of_all_cells_V": {"mean": -0.777, "standard_error": 0.074, "cells": 128, "mean_from_the_stack_with_no_layer": -0.512}, "r2SCAN": {"vacuum_step_hafnia_less_silica_eV": -1.015, "slab_gap_eV": 3.841, "highest_filled_state_shares": {"O": 0.95, "Si": 0.0, "Hf": 0.04, "Sr": 0.0, "Ga": 0.0}, "lowest_empty_state_shares": {"O": 0.53, "Si": 0.03, "Hf": 0.04, "Sr": 0.21, "Ga": 0.2}, "threshold_shift_V": -0.447, "largest_force_left_eV_per_angstrom": 0.076, "dopants": {"Ga": {"effective_coordination_number": 4.33, "oxygen_bond_angstrom": 1.906, "share_of_its_oxygens_on_Si": 0.12, "share_of_its_oxygens_on_Hf": 0.62}, "Sr": {"effective_coordination_number": 4.78, "oxygen_bond_angstrom": 2.509, "share_of_its_oxygens_on_Si": 0.6, "share_of_its_oxygens_on_Hf": 0.35}}, "Si_O_Si_bridges": 44, "oxygens_on_one_Si": 8, "O_O_bonds": 0}, "structure_from_the_learned_potentials": {"cell_angstrom": [10.5, 10.5, 29.0], "elements": "O Si O O O O O O O O O O O Si Si Si O O Si Si O O O O Si Si O Si Si O Si O Si O O O O Si O Si Si O O O Si O O O O O Si O O O O O O O Si O Si O Si O O Si Si Si Si O O O Hf O O Hf Hf O O O O O O O O O O O O Hf O O O Hf O Hf O O O O O O Hf O Hf O O Hf Hf Hf O O Hf O O O Hf Hf O O O O Hf O Hf Hf O Hf O Hf O Hf O O Hf Hf O O O Hf O O O Hf Sr Ga Sr Sr O O O Sr Sr O O O O O Ga O Sr", "tags": "01100111000100001100110111110001100100111000001010010110000111100011001111121122222111212221111211212221112211212222112211212122112221122211121211111111111111111", "positions_angstrom": [[9.02, 7.674, 6.116], [0.449, 8.54, 10.705], [3.565, 8.578, 13.717], [6.569, 7.898, 8.726], [5.704, 0.952, 7.768], [2.071, 6.739, 15.014], [2.411, 3.487, 11.873], [2.508, 1.757, 9.785], [7.184, 9.766, 6.179], [5.627, 4.313, 5.55], [6.888, 3.154, 7.435], [0.195, 2.538, 10.801], [9.786, 10.264, 6.076], [10.114, 6.482, 6.454], [3.222, 9.884, 6.397], [6.782, 3.162, 5.807], [0.372, 8.947, 12.326], [1.312, 9.241, 14.782], [4.653, 4.762, 6.816], [9.652, 3.538, 6.091], [5.888, 6.099, 10.538], [1.668, 4.44, 9.5], [3.261, 10.345, 7.949], [5.842, 2.567, 9.793], [4.775, 5.399, 11.501], [2.107, 6.025, 9.708], [1.154, 7.008, 10.686], [2.608, 8.252, 15.034], [9.175, 4.836, 8.713], [6.327, 1.685, 5.316], [5.993, 0.391, 6.244], [7.171, 9.73, 10.554], [0.94, 10.102, 13.379], [0.166, 2.249, 5.95], [3.303, 5.57, 6.392], [9.909, 4.152, 12.811], [5.41, 5.811, 7.782], [2.508, 6.942, 6.809], [2.31, 0.171, 12.711], [6.451, 2.727, 11.267], [7.925, 8.742, 9.512], [2.224, 7.022, 8.401], [3.272, 8.268, 6.316], [9.987, 6.098, 8.047], [8.67, 9.215, 6.607], [1.891, 0.118, 5.775], [9.344, 8.296, 10.343], [4.352, 3.371, 7.653], [6.392, 1.324, 12.051], [10.084, 5.055, 5.644], [0.534, 0.724, 6.479], [9.686, 4.75, 10.227], [1.067, 7.062, 6.097], [10.326, 0.622, 13.889], [4.407, 5.892, 12.954], [8.748, 9.251, 8.228], [8.274, 3.358, 5.235], [9.363, 3.619, 7.674], [5.638, 2.512, 8.241], [5.438, 3.867, 11.874], [6.416, 10.178, 11.952], [4.42, 0.617, 14.059], [9.56, 3.6, 11.354], [4.597, 10.316, 5.676], [0.81, 0.624, 8.108], [6.348, 6.304, 8.982], [1.736, 3.056, 10.494], [3.819, 10.067, 13.038], [2.168, 0.381, 8.998], [7.698, 5.417, 8.977], [7.042, 9.525, 13.276], [3.456, 5.77, 10.567], [0.282, 7.659, 18.477], [4.274, 4.944, 15.727], [0.365, 6.178, 19.837], [2.051, 0.798, 23.332], [2.046, 10.277, 19.65], [2.07, 6.307, 17.754], [3.8, 7.196, 23.764], [3.8, 10.003, 23.705], [7.299, 10.005, 23.712], [7.302, 1.947, 23.763], [3.8, 4.754, 23.71], [9.227, 9.006, 18.005], [7.347, 3.696, 20.02], [7.307, 6.22, 19.734], [9.04, 4.801, 21.756], [3.703, 8.411, 16.227], [9.049, 7.522, 21.948], [9.05, 0.8, 23.335], [5.549, 10.049, 21.751], [7.405, 0.973, 19.846], [3.756, 6.232, 19.75], [5.625, 10.373, 19.677], [0.248, 8.872, 20.112], [2.051, 6.048, 23.337], [4.073, 2.281, 16.363], [5.481, 3.808, 18.204], [9.039, 10.049, 21.75], [7.349, 8.926, 19.964], [7.298, 4.756, 23.718], [5.549, 4.8, 21.755], [5.552, 0.799, 23.336], [5.536, 6.576, 17.963], [5.558, 5.204, 19.627], [3.788, 8.89, 20.07], [3.8, 1.944, 23.762], [0.301, 3.385, 22.237], [0.316, 2.377, 18.573], [2.096, 5.028, 19.611], [2.048, 4.796, 21.754], [1.969, 1.198, 18.111], [3.802, 8.634, 22.234], [2.051, 2.27, 21.945], [5.55, 7.521, 21.951], [2.048, 10.045, 21.749], [3.834, 7.777, 18.319], [9.035, 5.111, 19.584], [0.298, 10.004, 23.702], [0.301, 7.196, 23.762], [3.788, 0.888, 19.848], [0.277, 0.916, 19.965], [0.301, 8.633, 22.232], [5.637, 1.288, 18.179], [7.3, 3.39, 22.239], [9.051, 10.292, 19.59], [7.302, 7.198, 23.765], [3.801, 3.385, 22.236], [0.354, 3.654, 20.123], [7.423, 2.462, 18.343], [0.302, 1.945, 23.761], [9.049, 6.05, 23.34], [5.553, 2.272, 21.95], [9.203, 3.731, 18.111], [7.334, 7.729, 18.129], [5.551, 6.049, 23.34], [9.05, 2.273, 21.948], [0.299, 4.754, 23.708], [5.491, 9.102, 18.134], [3.717, 2.338, 18.396], [3.723, 3.66, 20.077], [2.05, 7.519, 21.947], [2.018, 3.714, 18.046], [7.3, 8.639, 22.236], [5.41, 6.944, 14.861], [5.385, 3.609, 16.349], [5.414, 0.039, 16.089], [3.51, 2.865, 13.91], [1.492, 4.053, 15.073], [7.069, 2.869, 16.253], [9.102, 6.512, 17.997], [9.875, 2.904, 14.795], [8.826, 9.171, 14.778], [1.966, 8.854, 18.205], [9.138, 1.255, 17.974], [1.479, 9.629, 9.985], [7.192, 8.143, 16.155], [8.021, 3.082, 11.268], [2.395, 5.178, 16.198], [4.806, 9.802, 11.779], [1.558, 5.554, 12.926]]}, "structure_after_r2SCAN": {"cell_angstrom": [10.5, 10.5, 29.0], "elements": "O Si O O O O O O O O O O O Si Si Si O O Si Si O O O O Si Si O Si Si O Si O Si O O O O Si O Si Si O O O Si O O O O O Si O O O O O O O Si O Si O Si O O Si Si Si Si O O O Hf O O Hf Hf O O O O O O O O O O O O Hf O O O Hf O Hf O O O O O O Hf O Hf O O Hf Hf Hf O O Hf O O O Hf Hf O O O O Hf O Hf Hf O Hf O Hf O Hf O O Hf Hf O O O Hf O O O Hf Sr Ga Sr Sr O O O Sr Sr O O O O O Ga O Sr", "tags": "01100111000100001100110111110001100100111000001010010110000111100011001111121122222111212221111211212221112211212222112211212122112221122211121211111111111111111", "positions_angstrom": [[9.02, 7.674, 6.116], [0.466, 8.51, 10.67], [3.53, 8.503, 13.298], [6.569, 7.898, 8.726], [5.704, 0.952, 7.768], [2.139, 6.812, 14.887], [2.442, 3.522, 11.77], [2.514, 1.767, 9.746], [7.184, 9.766, 6.179], [5.627, 4.313, 5.55], [6.888, 3.154, 7.435], [0.194, 2.544, 10.77], [9.786, 10.264, 6.076], [10.114, 6.482, 6.454], [3.222, 9.884, 6.397], [6.782, 3.162, 5.807], [0.39, 8.953, 12.285], [1.541, 9.35, 14.628], [4.653, 4.762, 6.816], [9.652, 3.538, 6.091], [5.901, 6.104, 10.537], [1.628, 4.429, 9.42], [3.261, 10.345, 7.949], [5.857, 2.574, 9.789], [4.746, 5.375, 11.432], [2.1, 5.996, 9.669], [1.176, 6.983, 10.67], [2.793, 8.27, 14.762], [9.175, 4.836, 8.713], [6.327, 1.685, 5.316], [5.993, 0.391, 6.244], [7.248, 9.779, 10.502], [1.052, 10.17, 13.245], [0.166, 2.249, 5.95], [3.303, 5.57, 6.392], [9.949, 4.197, 12.787], [5.41, 5.811, 7.782], [2.508, 6.942, 6.809], [2.344, 0.214, 12.426], [6.479, 2.752, 11.256], [7.94, 8.721, 9.496], [2.224, 7.022, 8.401], [3.272, 8.268, 6.316], [9.987, 6.098, 8.047], [8.67, 9.215, 6.607], [1.891, 0.118, 5.775], [9.351, 8.247, 10.329], [4.352, 3.371, 7.653], [6.414, 1.343, 12.036], [10.084, 5.055, 5.644], [0.534, 0.724, 6.479], [9.691, 4.765, 10.221], [1.067, 7.062, 6.097], [10.428, 0.669, 13.751], [4.311, 5.904, 12.841], [8.748, 9.251, 8.228], [8.274, 3.358, 5.235], [9.363, 3.619, 7.674], [5.638, 2.512, 8.241], [5.453, 3.875, 11.861], [6.401, 10.209, 11.836], [4.388, 0.478, 13.876], [9.585, 3.618, 11.352], [4.597, 10.316, 5.676], [0.81, 0.624, 8.108], [6.348, 6.304, 8.982], [1.724, 3.064, 10.432], [3.811, 10.026, 12.759], [2.168, 0.381, 8.998], [7.698, 5.417, 8.977], [6.938, 9.498, 13.177], [3.495, 5.701, 10.412], [0.762, 7.798, 18.038], [4.615, 5.092, 15.482], [0.833, 6.339, 19.429], [2.552, 0.954, 22.883], [2.536, 10.431, 19.2], [2.539, 6.47, 17.455], [4.301, 7.353, 23.315], [4.3, 10.16, 23.255], [7.799, 10.162, 23.263], [7.802, 2.103, 23.314], [4.301, 4.91, 23.26], [9.659, 9.123, 17.567], [7.852, 3.829, 19.58], [7.805, 6.343, 19.301], [9.541, 4.957, 21.307], [4.056, 8.412, 15.787], [9.55, 7.678, 21.499], [9.55, 0.956, 22.885], [6.05, 10.205, 21.302], [7.899, 1.112, 19.398], [4.248, 6.383, 19.383], [6.112, 10.479, 19.217], [0.732, 9.035, 19.656], [2.551, 6.205, 22.888], [4.584, 2.391, 15.943], [6.01, 3.922, 17.77], [9.54, 10.206, 21.301], [7.818, 9.07, 19.528], [7.799, 4.913, 23.269], [6.05, 4.957, 21.306], [6.052, 0.955, 22.887], [5.991, 6.687, 17.586], [6.037, 5.336, 19.195], [4.285, 9.045, 19.623], [4.301, 2.101, 23.313], [0.802, 3.541, 21.787], [0.811, 2.516, 18.108], [2.584, 5.203, 19.212], [2.549, 4.952, 21.305], [2.486, 1.37, 17.682], [4.303, 8.791, 21.784], [2.552, 2.426, 21.496], [6.051, 7.678, 21.502], [2.548, 10.201, 21.3], [4.3, 7.886, 17.909], [9.54, 5.242, 19.129], [0.799, 10.16, 23.253], [0.802, 7.353, 23.313], [4.293, 1.032, 19.412], [0.758, 1.071, 19.491], [0.802, 8.79, 21.783], [6.137, 1.397, 17.729], [7.801, 3.546, 21.79], [9.538, 10.431, 19.128], [7.802, 7.354, 23.316], [4.302, 3.542, 21.787], [0.85, 3.801, 19.652], [7.882, 2.594, 17.931], [0.803, 2.102, 23.312], [9.55, 6.207, 22.89], [6.053, 2.428, 21.501], [9.685, 3.867, 17.628], [7.81, 7.815, 17.725], [6.052, 6.206, 22.891], [9.551, 2.43, 21.499], [0.8, 4.911, 23.258], [5.954, 9.222, 17.657], [4.247, 2.474, 17.984], [4.24, 3.811, 19.632], [2.551, 7.675, 21.498], [2.562, 3.9, 17.608], [7.801, 8.795, 21.787], [5.697, 7.063, 14.456], [5.828, 3.767, 15.907], [5.865, 0.124, 15.601], [3.542, 2.754, 13.748], [1.732, 4.056, 14.922], [7.517, 3.012, 15.79], [9.597, 6.624, 17.565], [9.917, 2.968, 14.818], [9.056, 9.063, 14.303], [2.445, 9.018, 17.77], [9.621, 1.403, 17.503], [1.48, 9.602, 9.944], [7.598, 8.062, 15.749], [8.041, 3.107, 11.271], [2.742, 5.19, 15.966], [4.822, 9.868, 11.502], [1.618, 5.552, 12.884]]}, "run_times": ["melt and quench of 2 cells with the learned potential PET-MAD, 64 runs (161 atoms): 2,079 to 7,228 s each on 4 vCPUs (AMD EPYC, Intel Xeon).", "r²SCAN relaxation, 128 runs (161 atoms): 100 to 903 s each on 16 vCPUs (AMD EPYC, Intel Xeon).", "HSE06 single point, 4 runs (161 atoms): 386 to 603 s each on 16 vCPUs (AMD EPYC)."]}